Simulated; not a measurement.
{"formula": "Ni5Zn4In", "space_group": "P4/mmm", "property": "plasma frequency and Fermi velocity", "method": {"name": "r²SCAN", "program": "The DFT code and BoltzTraP2 26.3.1", "known_error": "In our tests on 28 metals, its plasma frequencies missed the measured ones by 13% in the median and were mostly too high, most of all in the magnets Fe and FeSn, at 1.7 and 2.6 times the measured."}, "notes": ["BoltzTraP2 interpolated the bands from 1056 irreducible k-points. The sums over the Fermi surface are at 300 K, without spin–orbit coupling. The plasma frequency is Drude's, unscreened. All electrons are taken to have one mean free path λ, which isn't calculated. Correlations that make electrons heavier are left out."], "values": {"plasma_frequency_eV": 5.3, "rms_fermi_velocity_1e5_m_per_s": 5.02, "resistivity_times_mean_free_path_1e-16_ohm_m2": 9.57, "lowest_plasma_frequency_eV": 5.07, "highest_plasma_frequency_eV": 5.41, "resistivity_times_mean_free_path_along_best_axis_1e-16_ohm_m2": 8.44, "resistivity_times_mean_free_path_along_worst_axis_1e-16_ohm_m2": 13.1}, "structure": {"cell": {"a": 2.894, "c": 14.658}, "sites": [["Ni", "1a", 0, 0, 0], ["Ni", "2g", 0, 0, 0.1887], ["Ni", "2g", 0, 0, 0.3793], ["Zn", "2h", 0.5, 0.5, 0.0947], ["Zn", "2h", 0.5, 0.5, 0.2848], ["In", "1d", 0.5, 0.5, 0.5]], "relaxed_in": "r²SCAN", "starting_structure": "a calculated one from the Alexandria database"}, "ground_state": {"method": "r²SCAN", "program": "dft", "energy_above_hull_meV_per_atom": 42, "magnetic_order": "none"}, "notes_on_the_results": {"notes": ["The plasma frequency is 5.41 eV in the ab plane and 5.07 along c, with a root mean square of 5.30. On their own k-mesh, these sums have 0.52 states per eV and atom at the Fermi level.", "The resistivity times λ is 8.44 × 10⁻¹⁶ Ω m² in the ab plane and 13.1 along c, with a harmonic mean of 9.57."]}, "run_times": {"this_property": ["r²SCAN single point with band energies (10 atoms, 392 k-points, bands at 77 k-points): 16 s on 4 vCPUs (AMD EPYC).", "r²SCAN single point with band energies, 6 runs (10 atoms, 392 k-points): from 9 s (bands at 180 k-points) to 28 s (bands at 1,056 k-points) on 16 vCPUs (AMD EPYC), summing to 96 s.", "BoltzTraP2, band interpolation and Boltzmann transport, 4 runs (10 atoms, 9 bands): from 8 s (77 irreducible k-points) to 17 s (1,056 irreducible k-points) on 4 vCPUs (AMD EPYC), summing to 44 s.", "Together these used 30 vCPU-minutes."]}}